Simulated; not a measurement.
{"formula": "Al4GeO8", "space_group": "C2/m", "property": "Seebeck coefficient against doping and temperature", "of": {"carriers": "holes"}, "method": {"name": "Boltzmann equation at a constant relaxation time, on HSE06's bands with spin–orbit coupling, as our own script fitted them to its levels and r²SCAN's", "program": "The DFT code and BoltzTraP2 26.3.1"}, "notes": ["BoltzTraP2 interpolated the bands from 193 k-points that symmetry leaves distinct, and misses further points near the edges by about 1 meV.", "Each mass is that of one parabolic band with as many holes and the same conductivity or Seebeck coefficient.", "The values without an axis are for grains of all orientations side by side. In so low a symmetry the axes are the conductivity's principal ones, which are found anew at each doping and temperature.", "While one sign of carrier conducts, the coefficient depends on how the relaxation time changes with energy, and not on its length. The second set of values has scattering in proportion to the density of states, which in doped crystals missed measurements by more, nearly always falling short, and sometimes had the wrong sign.", "Doping only moves the Fermi level in the static crystal's bands, which is crude at 10²¹ per cm³. Phonon drag and polarons are left out, and whether the crystal can be so doped or so heated isn't calculated.", "The remaining notes are on the crystal's structure and ground state.", "The gap in r²SCAN is typically 20 to 30% too narrow, by our tests."], "caution": "Some of these results are doubtful; see the notes after them.", "values": {"net_doping_per_cm3": [1e+18, 1e+19, 1e+20, 1e+21], "seebeck_coefficient_microvolt_per_K": {"300 K": [712, 513, 315, 121], "600 K": [766, 568, 369, 171], "900 K": [802, 603, 405, 208]}, "seebeck_coefficient_with_scattering_by_density_of_states_microvolt_per_K": {"300 K": [685, 487, 290, 103], "600 K": [757, 559, 361, 170], "900 K": [798, 600, 402, 207]}, "seebeck_coefficient_by_axis_microvolt_per_K": {"best conducting": {"300 K": [701, 502, 304, 104], "600 K": [802, 604, 405, 208], "900 K": [834, 636, 437, 238]}, "second": {"300 K": [735, 537, 339, 150], "600 K": [734, 536, 337, 130], "900 K": [759, 560, 362, 159]}, "third": {"300 K": [684, 485, 286, 84], "600 K": [728, 530, 331, 129], "900 K": [765, 567, 368, 172]}}, "conductivity_over_relaxation_time_1e18_per_ohm_m_s": {"300 K": [0.0056, 0.056, 0.56, 5.3], "600 K": [0.0047, 0.047, 0.47, 4.4], "900 K": [0.0041, 0.041, 0.41, 3.8]}, "conductivity_over_relaxation_time_by_axis_1e18_per_ohm_m_s": {"best conducting": {"300 K": [0.0087, 0.087, 0.86, 7.7], "600 K": [0.0067, 0.067, 0.67, 6.9], "900 K": [0.0069, 0.069, 0.69, 7.0]}, "second": {"300 K": [0.0062, 0.062, 0.63, 6.7], "600 K": [0.0062, 0.062, 0.61, 5.2], "900 K": [0.0045, 0.045, 0.44, 3.8]}, "third": {"300 K": [0.0019, 0.019, 0.19, 1.5], "600 K": [0.0012, 0.012, 0.12, 0.98], "900 K": [0.00089, 0.0089, 0.088, 0.75]}}, "fermi_level_below_the_valence_band_top_eV": {"300 K": [-0.16, -0.1, -0.04, 0.05], "600 K": [-0.36, -0.24, -0.12, 0.02], "900 K": [-0.58, -0.4, -0.22, -0.02]}, "conductivity_mass_in_electron_masses": {"300 K": [5.0, 5.0, 5.1, 5.3], "600 K": [6.0, 6.0, 6.0, 6.5], "900 K": [6.9, 6.9, 6.9, 7.3]}, "seebeck_mass_in_electron_masses": {"300 K": [5.4, 5.4, 5.3, 4.6], "600 K": [4.1, 4.1, 4.1, 3.7], "900 K": [3.6, 3.6, 3.6, 3.4]}, "highest_power_factor_over_relaxation_time_1e10_W_per_m_K2_s": {"300 K": 8.7, "600 K": 13, "900 K": 17}, "doping_at_that_power_factor_per_cm3": {"300 K": 5e+20, "600 K": 9e+20, "900 K": 1e+21}, "seebeck_coefficient_at_that_power_factor_microvolt_per_K": {"300 K": 172, "600 K": 184, "900 K": 208}, "gap_of_these_bands_eV": 5.95}, "structure": {"cell": {"a": 11.731, "b": 2.911, "c": 9.144, "beta": 124.61}, "sites": [["Al", "4i", 0.2396, 0, 0.6357], ["Al", "4i", 0.4622, 0, 0.2856], ["Ge", "2a", 0, 0, 0], ["O", "4i", 0.1072, 0, 0.69], ["O", "4i", 0.1651, 0, 0.2205], ["O", "4i", 0.3557, 0, 0.5403], ["O", "4i", 0.4386, 0, 0.0773]], "relaxed_in": "r²SCAN", "starting_structure": "a calculated one, made by putting other elements into a structure from the Materials Project or the Crystallography Open Database and relaxing it with the learned potential PET-OMat"}, "ground_state": {"method": "r²SCAN", "program": "dft", "energy_above_hull_meV_per_atom": 16, "magnetic_order": "none"}, "notes_on_the_results": {"notes": ["The holes are so heavy that they may hop rather than move in bands, which the calculation assumes.", "The bands are r²SCAN's, corrected by a fit to HSE06's own levels at 61 k-points. Near the edges the fit misses a point that is left out of it by about 2 meV, on average.", "The bands have a gap of 5.95 eV, against a gap of 4.81 eV in r²SCAN with spin–orbit coupling.", "Within 0.3 eV of their top, the valence bands have maxima at the zone-boundary point k = (1, 0, −0.5) (one valley). Here k is in the reciprocal axes of the conventional cell. Valleys with a barrier of under 15 meV between them count as one.", "The highest power factor is sought among the dopings of 10¹⁷ to 10²¹ per cm³ that give the coefficient the carriers' own sign, and leave the Fermi level within 0.5 eV of the gap. At 900 K it is still rising at one of those limits."], "on_the_method": {"known_error": "In our only tests with gaps over 1 eV in r²SCAN, on three oxides and TiCoSb, whose gaps reach 2.2 eV, it fell short of all 14 measured coefficients, typically by a third."}}, "run_times": {"this_property": ["r²SCAN+SOC single point with band energies, 5 runs (13 atoms, 80 k-points): from 8 s (bands at 14 k-points) to 14 s (bands at 85 k-points) on 16 vCPUs (AMD EPYC), summing to 57 s.", "Gaussian-process model of a hybrid's correction to the bands, 3 runs: 1 s each on 4 vCPUs, summing to 3 s.", "HSE06+SOC single point with band energies, 2 runs (13 atoms, 36 k-points, light settings): 71 s (bands at 20 k-points) and 77 s (bands at 28 k-points) on 16 vCPUs (AMD EPYC).", "BoltzTraP2, band interpolation and Boltzmann transport (13 atoms, 6 bands, 193 irreducible k-points): 5 s on 4 vCPUs (AMD EPYC).", "BoltzTraP2, band interpolation and search for valleys (13 atoms, 6 bands, 193 irreducible k-points): 4 s on 4 vCPUs (AMD EPYC).", "Together these used 55 vCPU-minutes."]}}